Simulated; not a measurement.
{"formula": "HfTa3Cr8", "space_group": "P3m1", "property": "optical response and colour of a metal", "method": {"name": "r²SCAN", "program": "dft", "known_error": "In our tests on 21 metals, its reflectance near 633 nm missed the measured one by 4 percentage points in the median, but by 19 to 28 in copper, TiN and AuAl₂, and in an earlier test by 38 in VN."}, "notes": ["The spectrum is that of independent particles, without local fields or spin–orbit coupling. The free electrons' damping isn't calculated, but taken as 0.1 eV. The transitions between bands are smeared by 0.1 eV, and their lifetimes, which would smooth peaks and dips, are left out.", "A reflectance is a flat surface's at normal incidence, and the colour is that of its mirror reflection in daylight. They and ε are means over polarisations. The film is free-standing and has that mean ε, and the sunlight is AM1.5G. The sphere is far smaller than the wavelength, and a value for a range is a mean over photon energy.", "The lowest plasmon is taken as the first energy at which ε₁ rises through zero with an ε₂ under 2, or under 5 if that zero is sharp. The strongest peak of energy loss can lie far higher. Over 8 eV ε₁ often grazes zero, so the plasmon can be many eV wide, and another zero could have counted. Its energy hasn't been tested against measurement.", "The remaining notes are on the crystal's structure and ground state.", "r²SCAN puts the magnetic metals Cr, Fe and Co too low in energy beside many of their compounds, so one that has been made can seem unstable, most of all where that element is among its competing phases."], "values": {"unscreened_plasma_energy_of_free_electrons_eV": 3.0, "polarisation_of_plasmon_and_onset": "none, as they are those of the mean ε", "lowest_plasmon_eV": 21.4, "interband_onset_eV": null, "reflectance_percent": {"450 nm": 65, "550 nm": 62, "633 nm": 61, "650 nm": 61}, "permittivity_at_633_nm": {"ε1": 9.1, "ε2": 39}, "interband_ε2": {"0.5 eV": 55, "0.75 eV": 57, "1 eV": 41, "1.25 eV": 34, "1.5 eV": 37, "2 eV": 38, "3 eV": 24, "5 eV": 10}, "colour_CIELAB": {"L*": 83, "a*": -1, "b*": -2, "C*": 2}, "sunlight_absorbed_by_an_opaque_piece_percent": 38, "daylight_through_a_10_nm_film_percent": 10, "width_of_hyperbolic_range_eV": 0.0, "absorption_of_a_small_sphere_in_water_um2_per_um3": {"400 to 700 nm": 7.8, "700 to 1350 nm": 2.9}, "mean_interband_ε2_from_800_to_2500_nm": 44}, "structure": {"cell": {"a": 4.896, "c": 8.038}, "sites": [["Hf", "1a", 0, 0, 0], ["Ta", "1a", 0, 0, 0.3807], ["Ta", "1b", "1/3", "2/3", 0.4993], ["Ta", "1b", "1/3", "2/3", 0.8763], ["Cr", "1c", "2/3", "1/3", 0.4398], ["Cr", "1c", "2/3", "1/3", 0.9378], ["Cr", "3d", 0.4973, 0.5027, 0.1915], ["Cr", "3d", 0.836, 0.164, 0.6866]], "relaxed_in": "r²SCAN", "starting_structure": "a calculated one from the Alexandria database"}, "ground_state": {"method": "r²SCAN", "program": "dft", "energy_above_hull_meV_per_atom": 78, "magnetic_order": "none"}, "notes_on_the_results": {"notes": ["The mean ε₁ first rises through zero at 0.39 eV, but with an ε₂ of 66 that is too damped to count as a plasmon. The lowest zero that is sharp, or has little loss, is the plasmon at 21.40 eV.", "The mean ε₂ of the transitions between bands is already over 1 at 0.3 eV, the lowest energy that is looked at, so no onset is given. A clear window, in which it stays under 1 just above the plasmon, is looked for only where the plasmon lies under 5 eV.", "The absorption of a small sphere of it in water has no strong, clear peak between 0.5 and 5 eV, but rises to 47 μm² per μm³ by 5 eV. The sphere's plasmon needs ε₁ near −3.5 and a small ε₂.", "From 0.32 eV to 0.54 eV, ε₁ is negative for one polarisation and positive for another, and that is the widest of several such stretches. But to count as hyperbolic it has to be larger in size than ε₂ in both, and no such range is 0.05 eV wide. Within that stretch it comes nearest at 0.46 eV, where ε is 30 + 73i across c and −19 + 44i along c."]}, "run_times": {"this_property": ["r²SCAN single point with independent-particle optics (12 atoms, 450 k-points, 203 bands, k·p interpolation between the k-points): 3.1 min on 4 vCPUs (AMD EPYC)."]}}